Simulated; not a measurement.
{"formula": "SrCu4TiO(PO4)4", "space_group": "P42_12", "property": "dielectric response", "method": {"name": "r²SCAN finite displacements for the vibrations and the Born charges, by forces and Berry phases, and HSE06 perturbation theory for the electronic permittivity, at 0 K, in its magnetic order", "program": "dft", "known_error": "In our tests of this method on magnetic insulators in which HSE06 gave a value, most of them with a U, the electronic permittivity was typically 5% from the measured one (12 crystals, whose mean errors reached 10%), and the static one typically 7% (15, many measured at room temperature, whose mean errors reached 21%)."}, "notes": ["Perturbation theory here doesn't take r²SCAN with spin, so the electronic permittivity is HSE06's, on the same structure.", "The indices and the reflectance, at normal incidence, hold well below the gap and above the vibrations, and the polarisability is by Clausius and Mossotti's relation. A single permittivity is a mean over directions, and the single index and the reflectance follow from the mean electronic permittivity. The principal indices are listed lowest first, and the birefringence is their spread.", "Tensors have x along a and y in the plane of a and b, and a Born tensor is that of the atom at its site's listed position, with a row for each direction of the field. An element's sites are numbered in the structure's order.", "The listed frequencies are harmonic, at Γ and transverse, with each degenerate set given once. Stability away from Γ wasn't calculated.", "The static permittivity is for a cell that keeps its shape, so it leaves out any part from a piezoelectric strain.", "The remaining notes are on the crystal's structure and ground state.", "r²SCAN can choose the wrong magnetic order, or give one to a crystal that really has none."], "caution": "The crystal's structure or ground state is in some doubt; see the notes after the results.", "structure": {"cell": {"a": 9.519, "c": 7.025}, "sites": [["Sr", "2a", 0, 0, 0], ["Cu", "8g", 0.0196, 0.2675, 0.3993], ["Ti", "2c", 0, 0.5, 0.9863], ["P", "8g", 0.1837, 0.7266, 0.744], ["O", "2c", 0, 0.5, 0.2285], ["O", "8g", 0.0956, 0.673, 0.9109], ["O", "8g", 0.1146, 0.8455, 0.2644], ["O", "8g", 0.1312, 0.6573, 0.5543], ["O", "8g", 0.1612, 0.1865, 0.2339]], "relaxed_in": "r²SCAN", "starting_structure": "a measured one from the Crystallography Open Database"}, "values": {"static_permittivity": 9.59, "electronic_permittivity": 3.16, "ionic_permittivity": 6.43, "refractive_index": 1.78, "principal_refractive_indices": [1.774, 1.78, 1.78], "birefringence": 0.006, "reflectance_below_the_gap": 0.078, "electronic_polarisability_Å3_per_formula_unit": 31.8, "static_permittivity_tensor": [[10.9, 0, 0], [0, 10.9, 0], [0, 0, 7.06]], "electronic_permittivity_tensor": [[3.17, 0, 0], [0, 3.17, 0], [0, 0, 3.15]], "born_charges_e": [{"site": "Sr", "mean": 2.78, "tensor": [[2.7, -0.2, 0], [-0.2, 2.7, 0], [0, 0, 2.95]]}, {"site": "Cu", "mean": 1.94, "tensor": [[2.66, 0.12, -0.07], [0.07, 1.47, 0.38], [0.01, 0.06, 1.68]]}, {"site": "Ti", "mean": 4.52, "tensor": [[4.54, 0.5, 0], [-0.5, 4.54, 0], [0, 0, 4.5]]}, {"site": "P", "mean": 3.93, "tensor": [[3.87, 0.61, -0.01], [0.74, 3.9, -0.18], [-0.14, 0.25, 4.01]]}, {"site": "O1", "mean": -1.97, "tensor": [[-1.15, -0.01, 0], [0.01, -1.15, 0], [0, 0, -3.61]]}, {"site": "O2", "mean": -2.08, "tensor": [[-1.97, -1.01, 0.91], [-0.92, -2.35, 0.97], [0.83, 0.77, -1.91]]}, {"site": "O3", "mean": -1.74, "tensor": [[-2.68, -0.07, 0.14], [-0.3, -1.26, 0.29], [0.01, 0.15, -1.3]]}, {"site": "O4", "mean": -1.67, "tensor": [[-1.43, -0.04, -0.57], [-0.03, -1.42, -0.61], [-0.39, -0.57, -2.17]]}, {"site": "O5", "mean": -1.71, "tensor": [[-2.64, 0.01, 0.07], [0.22, -1.2, -0.21], [0.02, -0.02, -1.28]]}], "infrared_active_frequencies_cm-1": [46, 69, 87, 108, 113, 116, 128, 130, 153, 159, 162, 181, 186, 186, 200, 209, 217, 223, 229, 243, 250, 265, 275, 295, 296, 314, 317, 333, 335, 348, 405, 410, 410, 441, 447, 448, 475, 515, 528, 543, 555, 556, 586, 600, 620, 633, 651, 659, 834, 932, 933, 963, 984, 987, 1021, 1026, 1031, 1047, 1068, 1084, 1161], "permittivity_that_each_adds": [2.08, 0.04, 0.54, 0.18, 0.23, 0.14, 0.01, 0.0, 0.35, 0.01, 0.05, 0.12, 0.01, 0.01, 0.0, 0.02, 0.03, 0.14, 0.03, 0.09, 0.0, 0.07, 0.11, 0.01, 0.0, 0.28, 0.11, 0.02, 0.02, 0.02, 0.01, 0.01, 0.08, 0.02, 0.46, 0.01, 0.02, 0.0, 0.08, 0.0, 0.0, 0.0, 0.07, 0.01, 0.05, 0.02, 0.02, 0.04, 0.2, 0.01, 0.02, 0.02, 0.0, 0.11, 0.01, 0.26, 0.05, 0.06, 0.02, 0.01, 0.03], "other_optical_frequencies_cm-1": [66, 80, 89, 98, 115, 137, 148, 162, 164, 166, 172, 179, 187, 207, 210, 211, 224, 244, 244, 254, 299, 315, 323, 329, 345, 348, 376, 378, 394, 404, 425, 444, 514, 528, 546, 552, 555, 564, 583, 584, 615, 648, 657, 676, 833, 907, 917, 953, 968, 970, 1002, 1021, 1025, 1032, 1087, 1121, 1139], "highest_polar_longitudinal_frequency_cm-1": 1196}, "ground_state": {"method": "r²SCAN", "program": "dft", "energy_above_hull_meV_per_atom": 0, "magnetic_order": "antiferromagnetic"}, "notes_on_the_results": {"notes": ["Of the 6.43 that the ions add to the mean permittivity, 2.08 comes from the vibration at 46 cm⁻¹ (kinetic energy 89% Sr) and 0.54 from that at 87 cm⁻¹ (40% Cu, 30% O and 18% Sr). The polar vibrations' mean frequency, weighted by what each adds and taken over inverse squares, is 75 cm⁻¹.", "The lowest optical vibration's kinetic energy is 89% Sr, and the highest one's 63% O and 37% P.", "For comparison, the crystal was relaxed again and calculated wholly in PBEsol, with a U of 7 eV on Cu. Its volume there is 0.1% larger. Its gap on the k-mesh is then 2.14 eV. That gives a mean electronic permittivity of 3.81 and a static one of 11.7, with the lowest vibration at 40 cm⁻¹. That relaxation, and any run in PBEsol with phonons or Berry phases, count in this record's times, but not in its values.", "The remaining notes are on the crystal's structure and ground state.", "Without a U, the gap in r²SCAN of a compound with moments on an open d shell can be several times too narrow."]}, "run_times": {"this_property": ["r²SCAN finite-difference Γ-point phonons with their ground state (54 atoms, 24 k-points, spin-polarised): 34 min on 16 vCPUs (AMD EPYC).", "r²SCAN single point with Berry-phase polarisation, 45 runs (54 atoms, 36 k-points, spin-polarised): 34 to 89 s each on 16 vCPUs, summing to 42 min.", "HSE06 single point (54 atoms, 8 k-points, spin-polarised): 1.8 min on 16 vCPUs (AMD EPYC).", "HSE06 DFPT permittivity and Born charges with their ground state (54 atoms, 8 k-points, further k-points of its own for the field's response, spin-polarised): 16 min on 32 vCPUs (AMD EPYC).", "PBEsol+U single point, 2 runs (54 atoms, 16 k-points, spin-polarised): 40 to 42 s each on 4 vCPUs (AMD EPYC).", "PBEsol+U single point (54 atoms, 72 k-points, spin-polarised): 61 s on 16 vCPUs (AMD EPYC).", "PBEsol+U search for the lowest filling of the orbitals (54 atoms, 4 k-points, spin-polarised, light settings): 57 s on 4 vCPUs (AMD EPYC).", "PBEsol+U relaxation (54 atoms, 16 k-points, spin-polarised, 6 steps): 34 s on 16 vCPUs (AMD EPYC).", "PBEsol+U single point with band energies, 2 runs (54 atoms, 72 k-points, spin-polarised): 77 s (bands at 35 k-points) and 1.8 min (bands at 42 k-points) on 16 vCPUs (AMD EPYC).", "PBEsol+U DFPT Γ-point phonons, permittivity and Born charges with their ground state (54 atoms, 24 k-points, further k-points of its own for the field's response, spin-polarised): 14 min on 16 vCPUs (AMD EPYC).", "Together these used 34 vCPU-hours."]}}